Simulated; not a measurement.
{"formula": "Ni4Ta2O9", "space_group": "P-3c1", "property": "band gap", "method": {"name": "HSE06, without phonons or spin–orbit coupling, but for the values that name the coupling", "program": "dft", "known_error": "In our tests on 44 magnetic insulators of 3d metals, HSE06 missed the measured gap, mostly an edge of absorption, by 0.7 eV on average, and was usually too wide."}, "notes": ["Excitations within a partly filled d shell can absorb light far below this gap.", "That is with the moments along c, and is only an estimate, since a magnet's band edges may be other states in the two methods.", "The remaining notes are on the crystal's structure and ground state.", "r²SCAN+U can choose the wrong magnetic order, or give one to a crystal that really has none."], "values": {"band_gap_eV": 4.67, "gap_type": "indirect", "valence_top_at": "Γ", "conduction_bottom_at": "K", "least_direct_gap_eV": 4.76, "least_direct_gap_at": "K", "band_gap_with_spin_orbit_eV": 4.6, "sizes_of_the_largest_moments_within_atomic_spheres_μB": {"Ni": 1.72}}, "structure": {"cell": {"a": 5.105, "c": 14.093}, "sites": [["Ni", "4d", "1/3", "2/3", 0.0121], ["Ni", "4d", "1/3", "2/3", 0.3139], ["Ta", "4c", 0, 0, 0.1433], ["O", "6f", 0.2907, 0, 0.25], ["O", "12g", 0.0228, 0.3458, 0.9161]], "relaxed_in": "r²SCAN+U (U = 2.4 eV on Ni)", "starting_structure": "a calculated one from the Alexandria database"}, "ground_state": {"method": "r²SCAN+U", "program": "dft", "energy_above_hull_meV_per_atom": 17, "band_gap_eV": 3.57, "band_gap_with_spin_orbit_eV": 3.5, "magnetic_order": "antiferromagnetic"}, "notes_on_the_results": {"notes": ["The gap with spin–orbit coupling is HSE06's, less the 0.07 eV that the coupling takes from the gap in r²SCAN+U on this structure."]}, "run_times": {"this_property": ["HSE06 single point with band energies (30 atoms, 36 k-points, bands at 4 k-points, spin-polarised): 3.3 min on 16 vCPUs (AMD EPYC)."]}}